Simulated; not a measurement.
{"step": "Rh(C2H4)2(acac)* → Rh(C2H4)(acac)* + C2H4*", "covered_by": "NH*, 9 in the cell, or 5.7 a nm²", "abbreviations": {"acac": "acetylacetonate, C5H7O2"}, "face": "Rh(111)", "about": "Part of a network of reactions for the thermal atomic layer deposition of Rh on itself. The slab was cut from the crystal at rev-vdW-DF2's lattice (a = 3.811 Å), and is 6.6 Å thick, with its lowest 50% of atoms held. In rev-vdW-DF2's tests of this slab with Cl, CO and an adatom, a finer k-mesh than the energies' moved an energy of adsorption by up to 0.01 eV (0.6%), a wider cell (where the site was the same) by 0.04 eV (2.1%), and more held layers by 0.06 eV (3.0%), where the percentages are of those energies' mean size. The clean slab has no moment in rev-vdW-DF2, but r²SCAN+rVV10 has a magnetic state that is 3 meV an atom lower, which isn't used.", "method": "Plane-wave PAW DFT in our DFT code. rev-vdW-DF2 made the structures and vibrations, from starts that learned potentials proposed, and r²SCAN+rVV10, optB88-vdW and RPBE are single points on those structures. optB88-vdW is close kin to rev-vdW-DF2, so their agreement shows little. RPBE has no dispersion, so it binds large fragments too weakly, to the slab and to each other. A star marks what is adsorbed. Energies are electronic, with no zero-point energy unless they say so. PET-MAD ran with D3 dispersion. The slab is Rh100, with its lowest 50 atoms held, in a cell of 1.57 nm² by 25 Å, with a dipole correction. Its k-mesh is 2×2 shifted for structures and 3×3 for energies, which are extrapolated from a Gaussian smearing of 0.2 eV. Each energy had a search for lower electronic states. rev-vdW-DF2's also tested for a magnet, and the other methods have spin only where it found one. In a bond or a structure the slab's atoms are marked (s) and the layer's (l), and z is from the slab's highest atom under the layer alone. Atoms count as bonded within 1.22 times the sum of their covalent radii plus 0.1 Å, and hollows of different stacking aren't told apart. Wavenumbers are with the slab held still, so by the reduced mass the stretch of a bond to one of its atoms is too low, by up to about half where that atom is much the lighter. The layer is held still too, so the stretch of a heavy atom's bond to one of its light atoms can be several times too low. The layer's copies are spectators, and whatever the equation names is added to them. Every structure has that same count, which stay whole on the slab but are arranged anew, and its energy is taken against the layer alone, as its own search arranged it, which needn't be the lowest way. What is added can squeeze the spectators into the rest of a small cell, which can cost more than on a wide face at this coverage. Only a metal atom that is added, bare or in a complex, may bond to spectators, and not if one of its ligands is their like. Any other bond to one counts as another species, and so as another step. Whether such a layer would form, or last at a process's temperature, isn't tested here. Each reactant and product is at its lowest found, in a cell of its own with the whole layer. But Rh(C2H4)2(acac)* was sought by landing the free molecule, so a lower form may lie behind a barrier. A path may pass through such a form, and the values still count from the given one.", "the_layer_alone_in_rev-vdW-DF2": {"copies_by_their_bonds": {"N to 3 Rh": 9}}, "search": "The learned potential PET-MAD began 32 scans, tried tops in 96 further arrangements of the spectators, and refined the lowest. Another search began from a low pose of Rh(C2H4)2(acac)* that DFT had relaxed. DFT tried only the lowest few paths, and a lower one may exist. Moves between sites, of the spectators too, are taken to be faster than the step.", "known_errors": ["Against 15 barriers of small molecules on Ru, Rh, Ir and NiAl, derived from measurements (three are those of functionals that match molecular beams, one of them RPBE), the mean absolute error was 0.41 eV (46% of the mean size) in rev-vdW-DF2, 0.50 (55%) in r²SCAN+rVV10, 0.35 (39%) in optB88-vdW and 0.16 (18%) in RPBE. On average rev-vdW-DF2 put the 7 from the gas 0.56 eV (77%) too low, the 5 splittings on the surface 0.29 eV (31%) too low and the 3 recombinations 0.28 eV (22%) too high. In rev-vdW-DF2, 29 differences between them of over 0.2 eV (0.87 on average) were 58% off, and 86% had the right sign. So rev-vdW-DF2 missed our pass mark (0.2 eV and 25%, with differences under 50% off and 85% right in sign). RPBE met it. Trends between faces are barely tested. No measured case had a halogen, a precursor or a large ligand, or was on Mo or a silicide.", "In all 26 whole reactions that were checked against tabulated enthalpies (of metal halides, carbonyls and RuO₄), all four methods put the way from the gaseous precursor to the film too far uphill, by a mean 1.6 to 1.9 eV a molecule (47% to 57% of the mean size). Their spread doesn't show this error, and how it's shared among the steps is unknown.", "That check is of clean faces. Among spectators only two values were checked, water's binding among O on Ru and CO's barrier to burning among O on Rh (with 0.44 of a layer, against the measured 0.5), and the mean absolute error was 0.18 eV (20% of the mean size) in rev-vdW-DF2, 0.33 (37%) in r²SCAN+rVV10, 0.18 (21%) in optB88-vdW and 0.27 (30%) in RPBE. These are too few for a pass.", "A lower arrangement may exist. A fragment that is no step's reactant has seldom had such a start.", "Of 161 random states and tops on covered faces, a search twice as long from another seed found one lower by over 0.1 eV for 29 (18%), by 1.12 eV at most, and only a higher one for 25. It found one for 1 of the 2 that had none.", "In 14 random cases with no spin in the narrower cells, VASP's r²SCAN+rVV10 gave the saddles' heights over their two ends within 0.008 eV of this program's on average (1.0% of their mean size), and 0.04 eV at worst."], "outcome": "The top is a saddle that was converged on DFT's forces, with a negative curvature along its mode. DFT relaxations from its two sides gave the structures before and after it. Those could stop at 0.05 eV/Å, so either may be a shelf and no true minimum. It's the highest point of a path of several stages, not all of which DFT followed.", "top_above_the_reactants_eV": {"covered": {"rev-vdW-DF2": 1.26, "r²SCAN+rVV10": 0.88, "optB88-vdW": 1.38, "RPBE": 2.79, "range": "1.91 eV, 121% of their mean size (0.50 eV without RPBE)"}, "clean": {"rev-vdW-DF2": 0.38, "r²SCAN+rVV10": 0.44, "optB88-vdW": 0.43, "RPBE": 0.51}}, "top_above_the_free_molecule_eV": {"covered": {"rev-vdW-DF2": 0.1, "r²SCAN+rVV10": -0.52, "optB88-vdW": -0.05, "RPBE": 3.18, "range": "3.70 eV, 384% of their mean size (0.62 eV without RPBE)", "signs": "differ"}, "clean": {"rev-vdW-DF2": -2.08, "r²SCAN+rVV10": -2.67, "optB88-vdW": -2.06, "RPBE": 0.98}}, "rise_of_the_top_from_the_clean_face_eV": {"rev-vdW-DF2": 2.19, "r²SCAN+rVV10": 2.16, "optB88-vdW": 2.01, "RPBE": 2.2, "range": "0.19 eV, 9% of their mean size (0.18 eV without RPBE)", "signs": "agree"}, "rates": {"about": "By transition-state theory, at kT/h over the highest in free energy of the top and the two sides, with no tunnelling, diffusion or count of equivalent paths. Where two fragments meet, a constant is per site, and is to be multiplied by both coverages. The adsorbate's atoms vibrate harmonically on a rigid slab, with imaginary modes and those under 50 cm⁻¹ raised to that, which understates the entropy of what is loosely bound. They leave out the layer's own vibrations and the entropy of its arrangements. The products apart have no energy here, so no rise to them is counted.", "°C": [200, 300, 400], "forward": {"rev-vdW-DF2_zero_point_change_to_the_top_eV": -0.13, "rev-vdW-DF2_prefactor_over_the_top_at_300_°C_per_s": "1.6e+12", "log10_rate_constant_per_s": {"rev-vdW-DF2": [0.0, 2.2, 3.7], "r²SCAN+rVV10": [4.1, 5.6, 6.6], "optB88-vdW": [-1.2, 1.2, 2.9], "RPBE": [-16.3, -11.3, -7.7], "range": [20.4, 16.9, 14.3], "range_without_RPBE": [5.3, 4.4, 3.7]}}, "from_the_gas": {"about": "Of an ideal gas that is trapped at every collision, and then either leaves or takes this step, on 15 sites a nm². It assumes a free way to where the path begins, which may be a ready hole in the layer, so the real chance may be orders of magnitude lower.", "collisions_per_site_and_s_at_10_Pa": [5000.0, 4600.0, 4200.0], "log10_chance_per_collision_if_the_way_in_is_free": {"rev-vdW-DF2": [-6.8, -6.6, -6.4], "r²SCAN+rVV10": [-0.4, -1.2, -1.8], "optB88-vdW": [-5.2, -5.3, -5.3], "RPBE": [-39.6, -33.7, -29.5], "range": [39.2, 32.5, 27.7], "range_without_RPBE": [6.4, 5.4, 4.6]}}}, "in_rev-vdW-DF2": {"apart": {"Rh(C2H4)2(acac)*": "it lies clear of the slab"}, "along_the_path": {"before": {"eV_against_the_top_on_the_structures_mesh": -0.32, "parting_Rh1–C11_Å": 2.23, "bonded": "Rh to 2 Rh; C to 1 Rh (×4); O to 1 Rh"}, "top": {"eV_against_the_top_on_the_structures_mesh": 0.0, "parting_Rh1–C11_Å": 2.79, "bonded": "Rh to 3 Rh; C to 1 Rh (×3)"}, "after": {"eV_against_the_top_on_the_structures_mesh": -0.34, "parting_Rh1–C11_Å": 3.63, "bonded": "Rh to 3 Rh; C to 1 Rh (×3)"}}, "at_the_top": {"bonds_to_the_slab_Å": {"Rh1–Rh(s)": [2.71, 2.71, 2.86], "C8–Rh(s)": [2.16], "C11–Rh(s)": [2.12], "C20–Rh(s)": [2.24]}, "own_bonds_Å": {"Rh1–C2": 2.14, "Rh1–C5": 2.16, "C2–C5": 1.42, "C8–C11": 1.41, "Rh1–H12": 1.88, "C14–C18": 1.51, "Rh1–O19": 2.01, "C18–O19": 1.28, "C18–C20": 1.44, "C20–C22": 1.46, "C22–C23": 1.51, "Rh1–O27": 2.2, "C22–O27": 1.26}, "bader_charge_e": -0.16, "bader_charges_e": {"Rh1": 0.58, "C2": -0.1, "C5": -0.11, "C8": -0.09, "C11": -0.12, "C14": 0.01, "C18": 0.73, "O19": -1.04, "C20": -0.1, "C22": 0.84, "C23": -0.0, "O27": -1.1}, "work_function_eV": {"the_layer_alone": 3.68, "with_it": 3.33}, "wavenumbers_cm-1": "146i 44 52 72 83 89 109 124 125 137 144 148 156 183 189 198 219 238 246 274 342 360 397 415 419 452 465 562 572 636 664 683 750 803 805 828 871 885 895 897 905 913 954 969 980 1000 1005 1118 1158 1173 1180 1189 1200 1321 1325 1367 1371 1390 1405 1416 1417 1419 1436 1439 1473 1514 2668 2911 2915 2978 2994 3015 3020 3022 3027 3027 3032 3056 3085 3108 3111", "to_the_nearest_spectators_Å": ["H17–H(l) 2.09", "H4–H(l) 2.11", "H3–H(l) 2.28"], "structure_Å": "Rh1 0.00 0.00 2.11; C2 0.47 1.87 3.02; H3 1.43 2.29 2.68; H4 -0.39 2.52 2.87; C5 0.42 0.88 4.03; H6 -0.47 0.77 4.65; H7 1.34 0.50 4.48; C8 2.76 -2.27 2.13; H9 3.73 -2.74 2.31; H10 1.89 -2.86 2.42; C11 2.66 -0.86 2.14; H12 1.75 -0.44 2.65; H13 3.52 -0.22 2.32; C14 -4.16 0.35 3.03; H15 -4.16 0.27 4.14; H16 -4.21 1.41 2.76; H17 -5.03 -0.18 2.63; C18 -2.88 -0.25 2.52; O19 -1.88 0.55 2.54; C20 -2.83 -1.66 2.23; H21 -3.78 -2.16 2.38; C22 -1.69 -2.46 2.66; C23 -1.98 -3.86 3.15; H24 -1.06 -4.46 3.13; H25 -2.33 -3.79 4.20; H26 -2.76 -4.34 2.55; O27 -0.51 -2.04 2.78; Rh(s) -0.11 -1.47 -0.17; Rh(s) -1.45 0.87 -0.20; Rh(s) 1.20 0.83 -0.17; Rh(s) 2.59 -1.50 0.12; Rh(s) -2.81 -1.49 -0.01; H(l) -6.94 -0.88 2.16; H(l) 0.12 4.46 2.19; H(l) 3.65 2.23 2.20"}}, "notes": ["Rh(C2H4)2(acac)* is bound differently on the clean face (Rh to 2 Rh; C to 1 Rh (×3); O to 1 Rh (×2)), so the two faces' values are of unlike states.", "On the clean face, the reactants are still whole on both sides of the saddle, so it only changes how they're bound.", "The two faces' tops are bound in unlike ways, so their difference includes a change of path.", "In RPBE the reactant lies above the free molecule at this structure, so barriers and rates from that state mean little there."], "doubts": ["The barrier to getting through the layer from the gas has no estimate here, and may be what limits this step.", "Some of these results are doubtful; see the notes after them."], "notes_on_the_results": {"doubts": ["On PET-MAD 12 of 112 starts of Rh(C2H4)2(acac)* on the clean face broke up, so it may split as it lands. Its state is only the lowest that stayed whole."]}, "run_times": ["a search for a fragment's layers with the learned potential PET-MAD (162 atoms): 2,649 s on 16 vCPUs (AMD EPYC).", "anneals by molecular dynamics, and relaxations with a learned potential, and not DFT (118 atoms): 111 s on one shared H100.", "relaxations with a learned potential, and not DFT (118 atoms): 1 s on one shared H100.", "rev-vdW-DF2 relaxation of a slab in our DFT code, 4 runs (118 atoms): 83 to 121 s each on 16 vCPUs (AMD EPYC).", "rev-vdW-DF2 single point on a slab in our DFT code, with a search for lower electronic states, 4 runs (118 to 145 atoms): 56 to 1,253 s each on 16 vCPUs (AMD EPYC).", "a search for a fragment's poses with the learned potential PET-MAD (127 atoms): 2,050 s on 16 vCPUs (AMD EPYC).", "a search for a step's saddles with the learned potential PET-MAD, 3 runs (127 to 145 atoms): 3,416 to 5,900 s each on 16 vCPUs (AMD EPYC, Intel Xeon).", "a search for a fragment's poses among spectators with the learned potential PET-MAD (145 atoms): 1,895 s on 16 vCPUs (AMD EPYC).", "rev-vdW-DF2 search for a saddle and its ends in our DFT code, with the learned potential PET-MAD choosing the steps, 2 runs (145 atoms): 3,696 to 6,103 s each on 16 vCPUs (Intel Xeon).", "r²SCAN+rVV10 single point on a slab in our DFT code, with a search for lower electronic states, 2 runs (118 to 145 atoms): 341 to 641 s each on 16 vCPUs (AMD EPYC).", "optB88-vdW single point on a slab in our DFT code, with a search for lower electronic states, 2 runs (118 to 145 atoms): 131 to 237 s each on 16 vCPUs (AMD EPYC).", "RPBE single point on a slab in our DFT code, with a search for lower electronic states, 2 runs (118 to 145 atoms): 106 to 270 s each on 16 vCPUs (AMD EPYC, Intel Xeon).", "rev-vdW-DF2 force constants of an adsorbate by finite differences in our DFT code, 5 runs (145 atoms): 1,050 to 2,298 s each on 16 vCPUs (AMD EPYC, Intel Xeon)."]}